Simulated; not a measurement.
{"formula": "Sr4ZrN4", "space_group": "P-1", "property": "large polarons", "method": {"name": "r²SCAN, by Fröhlich's model and Feynman's solution of it, from the band masses, the Born charges and the vibrations at Γ", "program": "dft", "known_error": "In our tests on six simple semiconductors and halides, the electrons' coupling lay within 20% of the value that follows from measurements in five (listed by Devreese, arXiv:cond-mat/0004497) and was half of it in CuCl (whose measured phonon we took from memory), and holes, edges of d or f bands and compounds of Pb, Bi or Po weren't tested."}, "notes": ["Masses are in electron masses, at the polar phonons' energy from each band edge, and α is the Fröhlich coupling. The model leaves out short-range forces, which can trap a carrier whatever its α.", "Here k is in the reciprocal vectors of the cell that is given.", "The remaining notes are on the crystal's structure and ground state.", "The gap in r²SCAN is typically 20 to 30% too narrow, by our tests."], "caution": "Some of these results are doubtful; see the notes after them.", "values": {"electron_frohlich_coupling": 1.25, "electron_polaron_binding_meV": 63, "electron_polaron_mass_m_e": 0.5, "hole_frohlich_coupling": null, "hole_polaron_binding_meV": null, "hole_polaron_mass_m_e": null, "mean_longitudinal_polar_phonon_meV": 50}, "structure": {"cell": {"a": 6.48, "b": 6.47, "c": 9.686, "alpha": 79.84, "beta": 71.52, "gamma": 67.68}, "sites": [["Sr", "2i", 0.0199, 0.2693, 0.4283], ["Sr", "2i", 0.0934, 0.7552, 0.1794], ["Sr", "2i", 0.2624, 0.2518, 0.0181], ["Sr", "2i", 0.4546, 0.2338, 0.6059], ["Zr", "2i", 0.3481, 0.7156, 0.7595], ["N", "2i", 0.1391, 0.516, 0.804], ["N", "2i", 0.2037, 0.9718, 0.6159], ["N", "2i", 0.3235, 0.4826, 0.3692], ["N", "2i", 0.3399, 0.8691, 0.9347]], "relaxed_in": "r²SCAN", "starting_structure": "a calculated one from the Materials Project"}, "ground_state": {"method": "r²SCAN", "program": "dft", "energy_above_hull_meV_per_atom": 0, "magnetic_order": "none"}, "notes_on_the_results": {"notes": ["ε∞ is 5.65 and ε₀ is 16.2, and 1/ε∞ − 1/ε₀, as a mean over directions, is 0.115. The longitudinal polar modes that screen most lie between 28 and 76 meV.", "Electrons, at Γ: the conductivity mass is 0.40, and α uses ⟨√m⟩² = 0.40. Summed over the polar modes, α is 1.25, and with a mean phonon of 50 meV the length √(ħ/2mω) is 13.8 Å. The polaron is bound by 63.0 meV, and its mass is 0.50.", "Holes, at the zone-boundary point k = (0.5, 0.5, 0): the conductivity mass is 1.5, and α uses ⟨√m⟩² = 1.6. Summed over the polar modes, α is 2.48, and with a mean phonon of 50 meV the length √(ħ/2mω) is 6.9 Å. The polaron is bound by 128 meV, and its mass is 2.6. None of these numbers for the holes counts as a value, since in r²SCAN another valley at the zone-boundary point k = (0, 0, 0.5), or a flat stretch of the band, lies within 0.05 eV of their edge, and the model leaves that out.", "With so narrow a calculated gap, ε∞ and a light band's mass can be far off, and the polarons' values with them."]}, "run_times": {"this_property": ["r²SCAN DFPT Γ-point phonons, permittivity and Born charges with their ground state (18 atoms, 75 k-points, further k-points of its own for the field's response): 2.6 min on 16 vCPUs (AMD EPYC).", "r²SCAN single point with band energies, 2 runs (18 atoms, 32 k-points, bands at 189 k-points): 11 to 68 s each on 16 vCPUs.", "r²SCAN single point with band energies, 3 runs (18 atoms, 32 k-points, bands at 7 k-points): 25 to 31 s each on 4 vCPUs (Intel Xeon), summing to 85 s.", "Together these used 69 vCPU-minutes."]}}